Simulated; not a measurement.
{"formula": "BaMnO2Br", "space_group": "Cmcm", "property": "effective masses", "method": {"name": "r²SCAN+U without spin–orbit coupling or phonons, as the bare bands' conductivity masses, averaged over each edge's carriers at 300 K", "program": "The DFT code and BoltzTraP2 26.3.1"}, "notes": ["A carrier's mass is the harmonic mean over directions.", "The distance to the next band is the least at one k-point, among the states within 0.1 eV of the edge.", "The moments are held in their order, which a real crystal may have lost at 300 K. Another order, even of nearly the same energy, can halve or double a heavy mass.", "Values are capped at 50 mₑ. A heavier mass is only rough, and the interpolation's noise can make it far too light.", "These masses can depend strongly on the U, and with the same U two codes differed by a quarter in one of our tests. Real carriers in such a crystal may hop as small polarons, which are left out.", "Coordinates of k are in the reciprocal axes of the conventional cell.", "The remaining notes are on the crystal's structure and ground state.", "In our tests on oxides, the gap in r²SCAN with a U missed measured ones by 0.5 eV on average, and was about as often too wide as too narrow.", "r²SCAN+U can choose the wrong magnetic order, or give one to a crystal that really has none."], "caution": "Some of these results are doubtful; see the notes after them.", "structure": {"cell": {"a": 6.019, "b": 13.29, "c": 5.529}, "sites": [["Ba", "4c", 0, 0.1175, 0.25], ["Mn", "4c", 0, 0.4948, 0.25], ["O", "8e", 0.286, 0, 0], ["Br", "4c", 0, 0.7359, 0.25]], "relaxed_in": "r²SCAN+U (U = 1.7 eV on Mn)", "starting_structure": "a calculated one from the Alexandria database"}, "values": {"electron_mass_mₑ": 2.6, "electron_masses_by_direction_mₑ": {"along c": 1.0, "along a": 6.3, "along b": "over 50"}, "electron_density_of_states_mass_mₑ": 6.3, "effective_density_of_conduction_states_at_300_K_per_cm3": 4e+20, "conduction_bottom_at": "near k = (0.42, 0, 0.5)", "distance_to_the_next_conduction_band_of_its_spin_eV": 0.46, "hole_mass_mₑ": 5.0, "hole_masses_by_direction_mₑ": {"along c": 2.1, "along a": 10, "along b": "over 50"}, "hole_density_of_states_mass_mₑ": 7.8, "effective_density_of_valence_states_at_300_K_per_cm3": 5.5e+20, "valence_top_at": "near k = (0.42, 0, 0.5)", "distance_to_the_next_valence_band_of_its_spin_eV": 0.08}, "ground_state": {"method": "r²SCAN+U", "program": "dft", "energy_above_hull_meV_per_atom": 0, "magnetic_order": "antiferromagnetic"}, "notes_on_the_results": {"notes": ["Electrons, whose edge lies at a point near k = (0.42, 0, 0.5): 1.00 mₑ along c, 6.27 along a and 260 along b, with a harmonic mean of 2.57. Their density-of-states mass, with all bands and valleys, is 6.35 mₑ. At the edge's own wavevector, the next band of its spin lies 0.67 eV higher. Among the states within 0.1 eV of the edge, that vertical distance falls to about 0.46 eV.", "Holes, whose edge lies at a point near k = (0.42, 0, 0.5): 2.08 mₑ along c, 10.4 along a and 57 along b, with a harmonic mean of 5.04. Their density-of-states mass, with all bands and valleys, is 7.81 mₑ. At the edge's own wavevector, the next band of its spin lies 0.28 eV lower. Among the states within 0.1 eV of the edge, that vertical distance falls to about 0.08 eV.", "HSE06 puts the conduction bottom at Γ, so the electrons' masses may differ from these."], "on_the_method": {"known_error": "We have no test on magnets or on bands as narrow as its holes', whose masses depend strongly on the functional and the U, and whose real carriers often hop as small polarons."}}, "run_times": {"this_property": ["r²SCAN+U single point with band energies, 5 runs (10 atoms, 200 k-points, spin-polarised): from 10 s (bands at 51 k-points) to 31 s (bands at 250 k-points) on 16 vCPUs, summing to 1.8 min.", "r²SCAN+U single point with band energies (10 atoms, 200 k-points, bands at 2 k-points, spin-polarised): 43 s on 4 vCPUs (Intel Xeon).", "BoltzTraP2, band interpolation and Boltzmann transport (10 atoms, 12 bands, 500 irreducible k-points): 7 s on 4 vCPUs (Intel Xeon).", "Together these used 32 vCPU-minutes."]}}